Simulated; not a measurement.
{"formula": "Sr2AgGe2Si", "space_group": "Fmmm", "property": "relaxed structure and formation energy", "method": {"name": "r²SCAN", "program": "dft", "known_error": "On alloys and other crystals with few anions or none in our tests, it missed measured formation enthalpies by 0.05 eV per atom and volumes by 1.5% on average. Its competing phases and elements may have used any of our builds. Put on one zero, their energies agreed within 0.13 meV per atom in nine of ten, but about one magnetic run in fifty ended in another state."}, "notes": ["A learned potential took the relaxation's first steps, and DFT finished it. No distortion of lower symmetry was looked for, except any that an order of spins or orbitals brings, so the crystal may be unstable against one.", "The hull is built from a list of measured and predicted phases of these elements, in the same method. Most of those were relaxed by a learned potential and then loosely by DFT, which in a few left the potential's cell as it was.", "In our tests the cohesive energies of 22 transition metals missed by 0.4 eV per atom on average, and a compound carries its elements' errors in proportion.", "The states at the Fermi level are averaged over about 0.1 eV.", "A label such as Sr1 counts that element's sites, in the structure's order.", "The formation energy is relative to fcc Sr (ferromagnetic in r²SCAN, unlike the real metal; the moments lower that metal by about 8 meV per Sr atom), fcc Ag, diamond Ge and diamond Si.", "Our list of phases has no other structure of this formula, so none was compared."], "values": {"formation_energy_eV_per_atom": -0.575, "energy_above_hull_meV_per_atom": 3, "cohesive_energy_eV_per_atom": 3.72, "band_gap_eV": 0.0, "states_at_fermi_level_per_eV_per_atom": 0.14, "unenhanced_sommerfeld_coefficient_mJ_per_K2_per_mol_of_atoms": 0.32, "density_g_per_cm3": 5.1, "volume_Å3_per_atom": 24.78, "magnetic_order": "none", "dimensions_of_bonding": 3, "is_polar": false, "nearest_neighbours_Å": {"Ge–Si": 2.42, "Ag–Si": 2.48, "Sr–Si": 3.34, "Sr–Ag": 3.37}, "neighbours": {"Sr1": "4 Ag at 3.37 Å, 4 Ge at 3.40 Å and 4 Si at 3.42 Å", "Sr2": "2 Si at 3.34 Å, 8 Ge (4 at 3.35 and 4 at 3.44 Å) and 2 Ag at 3.46 Å", "Ag": "1 Si at 2.48 Å, 2 Ge at 2.56 Å and 6 Sr (4 at 3.37 and 2 at 3.46 Å)", "Ge": "1 Si at 2.42 Å, 1 Ge at 2.47 Å, 1 Ag at 2.56 Å and 6 Sr (2 at 3.35, 2 at 3.40 and 2 at 3.44 Å)", "Si": "2 Ge at 2.42 Å, 1 Ag at 2.48 Å and 6 Sr (2 at 3.34 and 4 at 3.42 Å)"}, "lowest_mixture_of_other_formulas": [{"formula": "Sr2AgGe3", "space_group": "Fmmm", "share_of_atoms": 0.667, "formation_energy_eV_per_atom": -0.6, "structure_is_from": "OQMD"}, {"formula": "Sr2AgSi3", "space_group": "Fmmm", "share_of_atoms": 0.333, "formation_energy_eV_per_atom": -0.532, "structure_is_by_analogy": true}], "energy_above_that_mixture_meV_per_atom": 3}, "structure": {"cell": {"a": 8.608, "b": 9.27, "c": 14.909}, "sites": [["Sr", "8f", 0.25, 0.25, 0.25], ["Sr", "8h", 0, 0.2482, 0], ["Ag", "8i", 0, 0, 0.329], ["Ge", "16n", 0.2443, 0, 0.0829], ["Si", "8i", 0, 0, 0.1627]], "relaxed_in": "r²SCAN", "before_relaxation": {"source": "a calculated one from the Open Quantum Materials Database", "space_group": "Fmmm", "cell": {"a": 8.671, "b": 9.279, "c": 15}, "sites": [["Sr", "8f", 0.25, 0.25, 0.25], ["Sr", "8h", 0, 0.2474, 0], ["Ag", "8i", 0, 0, 0.3303], ["Ge", "16n", 0.2435, 0, 0.0831], ["Si", "8i", 0, 0, 0.1636]]}}, "notes_on_the_results": {"notes": ["No moments survive from a start with parallel spins.", "Its electrons could fill whole bands, but these overlap the next by at least 0.77 eV."]}, "run_times": {"relaxation_and_ground_state": ["The learned potential PET-MAD, first guess at the structure, which DFT may not use (12 atoms): 20 s on 4 vCPUs (AMD EPYC).", "r²SCAN single point, 4 runs (12 atoms): from 11 s (128 k-points, light settings) to 33 s (288 k-points) on 4 vCPUs (AMD EPYC), summing to 80 s.", "r²SCAN relaxation (12 atoms, 147 k-points, 5 steps): 13 s on 16 vCPUs (AMD EPYC).", "r²SCAN single point with band energies (12 atoms, 189 k-points, bands at 137 k-points): 19 s on 16 vCPUs (AMD EPYC).", "Together these used 15 vCPU-minutes."]}}